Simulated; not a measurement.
{"formula": "Cr2S3", "space_group": "P-3", "property": "magnetic ground state among collinear orders", "method": {"name": "r²SCAN", "program": "dft", "known_error": "On insulators without a U in our tests, it told rightly whether a magnet has a net moment or is an antiferromagnet in 124 of 135, missed measured ordered moments by 0.4 μB on average, and gave an order to 9 of 22 that really have none. Its competing phases and elements may have used any of our builds. Put on one zero, their energies agreed within 0.13 meV per atom in nine of ten, but about one magnetic run in fifty ended in another state."}, "notes": ["The moments are spins alone, and a site's is that within a sphere whose radius is about 0.4 of its atom's shortest bond.", "A label such as Cr4 counts that element's sites, in the structure's order."], "caution": "Some of these results are doubtful; see the notes after them.", "structure": {"cell": {"a": 5.953, "c": 11.266}, "sites": [["Cr", "1a", 0, 0, 0], ["Cr", "1b", 0, 0, 0.5], ["Cr", "2d", "1/3", "2/3", 0.0092], ["Cr", "2d", "1/3", "2/3", 0.4838], ["Cr", "2d", "1/3", "2/3", 0.753], ["S", "6g", 0.0119, 0.3409, 0.8805], ["S", "6g", 0.0197, 0.6747, 0.6191]], "relaxed_in": "r²SCAN", "starting_structure": "a calculated one from the Materials Project"}, "values": {"magnetic_order": "ferrimagnetic", "kind_of_order_is_decided_in_this_method": false, "net_moment_μB_per_formula_unit": 1.5, "magnetisation_T": 0.2, "site_moments_μB": {"Cr4": 2.69, "Cr5": 2.7, "Cr3": -2.62, "Cr2": -2.62, "Cr1": 2.66, "S2": -0.04}, "list_of_orders": [{"order": "spins opposed in none of the Cr–Cr pairs at 3.01 Å, all at 3.48 Å, none at 3.49 Å, none at 4.36 Å, all at 4.47 Å and none at 6.62 Å", "energy_meV_per_magnetic_atom": -6.9}, {"order": "the ground state's order (spins opposed in half of the Cr–Cr pairs at 3.01 Å, all at 3.48 Å, none at 3.49 Å, half at 4.36 Å, half at 4.47 Å and 2/3 at 6.62 Å)", "energy_meV_per_magnetic_atom": -5.7}, {"order": "spins opposed in half of the Cr–Cr pairs at 3.01 Å, all at 3.48 Å, none at 3.49 Å, half at 4.36 Å, half at 4.47 Å and all at 6.62 Å", "energy_meV_per_magnetic_atom": -4.3}, {"order": "spins opposed in none of the Cr–Cr pairs at 3.01 Å, half at 3.48 Å, none at 3.49 Å, none at 4.36 Å, half at 4.47 Å and none at 6.62 Å", "energy_meV_per_magnetic_atom": -4.0}, {"order": "parallel spins", "energy_meV_per_magnetic_atom": 0}, {"order": "spins opposed in all of the Cr–Cr pairs at 3.01 Å, half at 3.48 Å, all at 3.49 Å, none at 4.36 Å, half at 4.47 Å and all at 6.62 Å", "energy_meV_per_magnetic_atom": 0.0}]}, "ground_state": {"method": "r²SCAN", "program": "dft", "energy_above_hull_meV_per_atom": 0}, "notes_on_the_results": {"notes": ["By their coarse meshes of k-points, the list's energies can be several meV off.", "The crystal's relaxation began in space group P3 with 20 atoms in the primitive cell, and ended within 0.03 Å of the higher symmetry of space group P-3.", "The magnetic order is undecided, since the lowest states are too close to rank with confidence. One of them has a net moment of 3.0 μB per formula unit, and the values are for another. Spins are opposed in all of the Cr3–Cr5 pairs at 2.89 Å and in none of the Cr4–Cr5 pairs at 3.03 Å.", "This is the lowest state found from 50 collinear starts. The list's distances and energies, per Cr, are from rougher runs with fewer k-points, on the structure relaxed from parallel spins. With the two compared states relaxed and with the full k-points, this state lies 19.6 meV per Cr below parallel spins. The order that is lowest in the list was relaxed too, and ended clearly higher. The list leaves out further states, from −2.2 up.", "This order ends lower than in the list, after a relaxation that strains the crystal by up to 1.1% and shifts atoms by up to 0.08 Å.", "Without a U, the gap in r²SCAN of a compound with moments on an open d shell can be several times too narrow."]}}